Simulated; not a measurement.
{"material": "amorphous Sb₂₀Te₈₀", "family": "selector and phase-change alloys", "design": {"base": "Te", "second": "Sb", "second_percent": 20, "third": null, "third_percent": 0, "fourth": null, "fourth_percent": 0}, "nominal_atomic_percent": {"Sb": 20.0, "Te": 80.0}, "method": "One cell of this glass, which learned potentials quenched from the melt and DFT then relaxed. One cell's values scatter about the glass's. The melts were cooled under a load, which was chosen to bring six trial glasses near their measured densities. So fast a quench leaves more disorder than a real glass has, and the composition may really crystallise or unmix. VASP then calculated the cells in r²SCAN+rVV10 at one k-point, without spin. A cell counts as relaxed if no force is over 0.15 eV/Å. A learned potential proposes how the ions follow a strain or a field, and directions in which it slides are pinned. That can leave one cell's modulus a fifth too high. The moduli are Voigt's averages, an upper bound. Neighbours are counted within 0.4 Å of the sum of their covalent radii but not across four-membered rings, and their means are over the atoms. The mean bond length averages each kind of bond's median. The formation energy is from the elements' crystals and molecules, whose runs had their own cutoff and k-meshes, with no correction. The electrons' responses are plain r²SCAN's. The spectrum is of independent electrons on a finer mesh, with the empty bands raised by HSE06's shift. Tauc's line is fitted where α is 100,000 to 400,000 per cm. The index is at 1550 nm, from that spectrum alone. The index leaves out the defects' absorption, below the Tauc gap or under 0.25 eV in r²SCAN. A nearly gapless cell's index can be a fifth from the others'.", "check_against_measurements": {"summary": "Against measurements on chalcogenide films and glasses, this method's mean error, and its root-mean-square error in a change, were: density 3% low and 4% (32 cases, and 1 with no value); Young's modulus 14% low and 20% (32 cases); index 7% high and 11% (18 cases); dielectric constant κ 4% high and 24% (8 cases, and 2 with no value); Tauc gap 22% low and 29% (27 cases). Over amorphous materials of all sorts, they were 1% high and 2% for 50 bond lengths, and 1% high and 13% for 53 coordination numbers. Between like materials the Tauc gap did no better than predicting no change. There were too few cases to judge dielectric constant κ. No formation energy or thermal conductivity was compared.", "properties": {"density": {"bar": "met", "least_change_taken_as_resolved": "10%"}, "Young's modulus": {"bar": "missed, with an error in a change of 20%, against a bar of 13% and 44% for predicting no change", "least_change_taken_as_resolved": "22%"}, "refractive index": {"bar": "missed, with an error in a change of 11%, against a bar of 3.5% and 22% for predicting no change", "least_change_taken_as_resolved": "13%"}, "mean bond length": {"bar": "missed, with an error in a change of 2.7% among films, against a bar of 2% and 22% for predicting no change", "least_change_taken_as_resolved": "4%"}, "mean coordination number": {"bar": "missed, with an error in a change of 13% (15% among films), against a bar of 10% and 69% for predicting no change", "least_change_taken_as_resolved": "17%"}}, "failed": {"Tauc gap, between like materials": "an error in a change of 29%, against a bar of 9% and 24% for predicting no change"}}, "atoms_in_the_cell": {"Sb": 20, "Te": 80}, "density_g_per_cm3": 5.803, "youngs_modulus_gpa": 21.172, "mean_coordination": 2.52, "mean_bond_length_angstrom": 2.886, "formation_energy_ev_per_atom": 0.057, "refractive_index": 5.038, "tauc_gap_ev": 0.567, "bulk_modulus_gpa": 16.973, "shear_modulus_gpa": 8.193, "hse06_gap_between_levels_at_gamma_ev": 0.251, "failures": ["It gave no response to a field. Its gap in r²SCAN is under 0.25 eV, which is too narrow for a finite field."], "structure_from_the_learned_potential": {"cubic_cell_side_angstrom": 15.1, "positions_angstrom": {"Sb": [[2.547, 10.815, 12.794], [14.294, 12.567, 14.775], [12.676, 6.608, 7.161], [2.456, 11.067, 5.572], [8.352, 6.479, 0.215], [14.823, 5.539, 0.503], [2.567, 2.931, 14.031], [7.797, 4.493, 4.075], [9.771, 2.375, 9.766], [5.019, 3.976, 10.799], [1.28, 9.554, 1.808], [9.939, 9.7, 6.48], [13.079, 1.335, 7.669], [13.438, 2.327, 12.302], [7.561, 11.047, 13.627], [0.479, 10.056, 9.096], [0.316, 1.806, 2.09], [0.656, 4.282, 9.382], [13.978, 8.758, 13.098], [2.401, 7.219, 11.14]], "Te": [[5.735, 7.912, 12.056], [2.088, 4.075, 1.933], [9.469, 8.819, 10.101], [7.014, 10.597, 10.856], [11.745, 0.312, 0.248], [0.486, 4.459, 12.799], [9.981, 6.692, 6.394], [12.582, 9.703, 7.719], [13.38, 12.572, 6.387], [9.578, 1.759, 13.657], [4.451, 3.604, 6.118], [11.088, 0.37, 11.596], [7.207, 6.345, 9.581], [11.211, 11.326, 2.877], [5.817, 2.116, 8.439], [14.825, 7.162, 10.218], [11.482, 10.688, 10.595], [5.856, 13.071, 4.809], [9.735, 13.488, 0.634], [12.389, 6.818, 14.684], [6.634, 4.338, 14.609], [7.875, 4.235, 7.875], [10.807, 1.556, 3.226], [9.94, 0.644, 7.422], [5.681, 9.798, 7.238], [0.664, 5.014, 6.603], [3.139, 13.423, 11.801], [0.797, 0.779, 14.589], [8.404, 0.059, 3.339], [10.57, 12.526, 5.35], [13.232, 4.009, 5.772], [6.607, 1.948, 4.674], [10.717, 11.839, 13.155], [7.945, 11.184, 1.942], [11.276, 6.624, 10.459], [7.159, 10.5, 4.901], [13.825, 8.451, 5.078], [13.149, 3.433, 1.404], [7.015, 7.735, 2.335], [4.713, 1.72, 1.435], [10.854, 8.71, 3.98], [0.994, 1.414, 8.443], [5.223, 11.792, 1.51], [3.61, 6.891, 4.555], [5.188, 9.632, 14.394], [0.069, 0.349, 10.958], [5.162, 5.62, 2.481], [13.968, 15.098, 5.29], [7.444, 13.589, 10.821], [5.582, 13.76, 12.98], [2.993, 14.86, 2.378], [3.395, 5.495, 8.982], [10.174, 3.287, 5.328], [3.357, 14.785, 5.195], [12.956, 14.113, 9.598], [0.246, 6.831, 3.196], [9.278, 4.197, 1.653], [15.053, 11.476, 11.669], [9.822, 9.339, 14.061], [10.083, 13.213, 8.685], [3.363, 1.829, 11.501], [12.806, 3.64, 9.854], [1.435, 8.019, 14.052], [7.304, 1.455, 10.92], [11.111, 4.197, 13.709], [13.635, 14.041, 2.013], [0.37, 11.493, 3.73], [1.935, 12.043, 0.279], [1.059, 12.564, 7.72], [6.985, 0.174, 0.847], [13.458, 10.017, 0.596], [4.453, 5.633, 13.36], [3.196, 9.63, 9.862], [4.056, 9.576, 3.074], [1.442, 8.555, 6.53], [2.069, 2.24, 5.597], [9.207, 5.272, 11.724], [6.353, 13.32, 7.613], [5.753, 7.171, 6.406], [4.063, 14.702, 8.328]]}}, "structure_relaxed_by_dft": {"cubic_cell_side_angstrom": 15.351, "positions_angstrom": {"Sb": [[2.632, 11.035, 12.987], [14.603, 12.877, 14.898], [12.794, 6.627, 7.292], [2.446, 11.169, 5.649], [8.435, 6.666, 0.346], [15.089, 5.546, 0.427], [2.676, 3.014, 14.226], [7.983, 4.61, 4.196], [9.903, 2.61, 9.906], [5.081, 3.907, 10.875], [1.156, 9.985, 1.76], [10.082, 10.031, 6.663], [13.216, 1.266, 7.813], [13.568, 2.34, 12.42], [7.599, 11.215, 13.849], [0.495, 10.144, 9.297], [0.471, 1.797, 2.073], [0.745, 4.092, 9.517], [14.278, 8.883, 13.206], [2.339, 7.215, 11.48]], "Te": [[5.747, 7.974, 12.203], [2.145, 4.082, 1.906], [9.427, 8.825, 10.306], [7.137, 10.852, 11.089], [11.958, 0.224, 0.257], [0.503, 4.54, 13.108], [10.153, 6.914, 6.338], [12.713, 9.904, 8.045], [13.595, 12.763, 6.498], [9.764, 1.787, 13.913], [4.748, 3.636, 6.238], [11.213, 0.545, 11.769], [7.238, 6.351, 9.812], [11.097, 11.74, 3.006], [5.981, 2.061, 8.607], [15.024, 7.343, 10.573], [11.471, 10.784, 10.519], [6.257, 13.242, 5.074], [10.01, 13.593, 15.201], [12.738, 6.861, 14.677], [6.824, 4.516, 14.894], [8.018, 4.355, 7.978], [10.896, 1.62, 3.177], [10.162, 0.758, 7.588], [5.497, 9.994, 7.372], [0.572, 5.064, 6.868], [3.314, 13.578, 11.882], [1.077, 0.788, 14.826], [8.648, 15.3, 3.304], [10.68, 12.799, 5.656], [13.37, 4.185, 5.872], [6.727, 2.089, 4.809], [11.247, 11.65, 13.518], [8.343, 11.452, 2.354], [11.369, 6.717, 10.464], [7.204, 10.568, 4.988], [14.1, 8.654, 5.291], [13.491, 3.379, 1.329], [7.0, 7.934, 2.429], [4.878, 1.774, 1.519], [11.032, 8.974, 4.22], [1.112, 1.368, 8.553], [5.101, 11.723, 1.473], [3.587, 6.954, 4.635], [5.345, 9.735, 14.733], [0.046, 0.374, 11.053], [5.273, 5.729, 2.678], [14.067, 15.27, 5.4], [7.579, 13.828, 11.1], [5.676, 14.001, 13.202], [3.22, 15.139, 2.489], [3.374, 5.402, 9.136], [10.366, 3.337, 5.36], [3.664, 15.107, 5.297], [13.109, 14.378, 9.711], [15.197, 7.467, 2.972], [9.417, 4.324, 1.691], [0.077, 11.677, 11.832], [9.809, 9.379, 14.314], [10.205, 13.553, 8.807], [3.349, 1.817, 11.7], [12.99, 3.735, 10.051], [1.49, 8.248, 14.255], [7.487, 1.469, 11.109], [11.273, 4.251, 13.941], [13.888, 14.231, 1.941], [0.341, 11.738, 3.83], [1.992, 12.443, 0.198], [1.022, 12.672, 7.729], [7.159, 0.249, 0.933], [13.81, 10.348, 0.535], [4.637, 5.732, 13.516], [3.184, 9.618, 10.168], [3.982, 9.619, 3.009], [1.404, 8.655, 6.623], [2.345, 2.259, 5.715], [9.442, 5.301, 11.914], [6.549, 13.537, 7.895], [5.548, 7.367, 6.67], [4.218, 14.976, 8.527]]}}, "run_times": ["melt and quench on a learned NEP in LAMMPS, and an anneal on PET-MAD-S 1.6, 6 runs (100 atoms): 637 to 1,322 s each on 4 vCPUs (AMD EPYC, Intel Xeon).", "r²SCAN+rVV10 relaxation in VASP, 5 runs (100 atoms): 1,163 to 2,807 s each on 16 vCPUs (AMD EPYC).", "a step, with no result, 3 runs: 114 to 154 s each on 16 vCPUs (AMD EPYC).", "r²SCAN+rVV10 elastic constants in VASP, 4 runs (100 atoms): 855 to 2,400 s each on 16 vCPUs (AMD EPYC, Intel Xeon).", "HSE06 levels in VASP, 3 runs (100 atoms): 260 to 359 s each on 16 vCPUs (AMD EPYC).", "r²SCAN optical spectrum in VASP, 3 runs (100 atoms): 537 to 629 s each on 16 vCPUs (AMD EPYC, Intel Xeon).", "r²SCAN+rVV10 elastic constants in VASP, with no result: 246 s on 16 vCPUs (AMD EPYC)."]}